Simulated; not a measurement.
{"material": "amorphous SiO₂/largely crystalline HfO₂ with an oxide layer of 50% Be and 50% Ho, at 10.9×10¹⁴ cations/cm²", "family": "thinner and thicker dipole layers between amorphous silica and largely crystalline hafnia", "design": {"dopant": "Ho", "codopant": "Be", "share": 50, "cations": 12}, "added_cations_1e14_per_cm2": {"Be": 5.44, "Ho": 5.44}, "method": "Learned potentials made this structure. NEP89 quenched the two films, and PET-MAD relaxed them, and then, with every mass set to 25 u, melted the middle of the stack at 5000 K, held it at 3200 K for 4.5 ps, cooled it to 1400 K in 9 ps and then to 100 K, and relaxed it. r²SCAN in our DFT code at 500 eV (PAW, Γ point, dipole correction) then relaxed it for up to 12 steps, towards 0.12 eV/Å. Atoms tagged 0 stayed where the potentials put them, and those tagged 2 moved as one body. The undoped stacks' and crystalline oxides' values were calculated beforehand in our DFT code, with the same PAW files. A threshold shift is the vacuum step of a blank, which is the same stack with a layer of HfO₂, less this stack's. The learned potential is poor for open 4f shells, so it melted Y in place of Ho, and only the DFT relaxation tells the two apart. There Ho is trivalent, with its 4f electrons held in the core, so their levels are left out of the gap. The blank's layer has as many cations as this one. What HSE06 adds to the blank is taken from a blank with eight. No cell was tested for whether bonds still join the silica to the hafnia.", "check_against_measurements": "At this dose the method failed its check. With La, Al and Y, mean shifts from the blank were 0.37 V off, where predicting no shift gives 0.29, though the three came out in the measured order. From the stack with no layer, which wasn't the check's zero, they were 0.20 V off. The measured values were interpolated or scaled from other doses, and the other elements and quantities are unchecked at this one. No measured shift was compared for Be. No measured shift was compared for Ho.", "limits": "There is no silicon channel, gate metal or fixed charge, and the layer was put at the interface by hand. The potentials have no explicit long-range electrostatics. PET-MAD's energies favour large dipoles more than r²SCAN's do, so it probably exaggerates differences between layers. The slab's free faces can set its gap. The melt's height is fixed by an assumed volume for each oxide, which the added thickness mostly repeats.", "note": "This is one small glass. Its step scatters from glass to glass by 0.6 to 1.2 V, depending on the layer, so only the mean of many is a prediction. A state's shares are as our DFT code divides it among the atoms, and another division would give other shares.", "caution": "Some of these results are doubtful; see the notes after them.", "zero_of_the_shifts": "The blank only adds HfO₂ to HfO₂, which should shift nothing, yet its vacuum step lies 0.41 ± 0.05 V from that of the stack with no layer, for an unknown cause. So the zero of these shifts is unsure by about that much, and those from the blank were mostly more negative than the measured ones. This layer's mean shift is negative from the blank and positive from the stack with no layer, so the calculation doesn't show which way it moves a threshold.", "threshold_shift_of_all_cells_V": {"mean": -0.375, "standard_error": 0.075, "cells": 128, "mean_from_the_stack_with_no_layer": 0.035}, "r2SCAN": {"vacuum_step_hafnia_less_silica_eV": -1.847, "slab_gap_eV": 4.352, "highest_filled_state_shares": {"O": 0.94, "Si": 0.01, "Hf": 0.01, "Be": 0.02, "Ho": 0.02}, "lowest_empty_state_shares": {"O": 0.4, "Si": 0.0, "Hf": 0.6, "Be": 0.0, "Ho": 0.0}, "threshold_shift_V": -0.7, "largest_force_left_eV_per_angstrom": 0.025, "dopants": {"Be": {"effective_coordination_number": 3.07, "oxygen_bond_angstrom": 1.549, "share_of_its_oxygens_on_Si": 0.53, "share_of_its_oxygens_on_Hf": 0.13}, "Ho": {"effective_coordination_number": 5.04, "oxygen_bond_angstrom": 2.239, "share_of_its_oxygens_on_Si": 0.54, "share_of_its_oxygens_on_Hf": 0.43}}, "Si_O_Si_bridges": 39, "oxygens_on_one_Si": 18, "O_O_bonds": 0}, "structure_from_the_learned_potentials": {"cell_angstrom": [10.5, 10.5, 29.0], "elements": "O O Si O O O O Si Si O O Si O O O Si O O Si Si Si O O Si O O O Si O O Si Si O O O O O Si Si O O O Si Si O O Si O O Si O O O O O O O O O Si O Si Si O O O O Si Si O O Si Hf O O O Hf Hf O O O Hf O Hf O Hf Hf O O Hf Hf O O O O Hf O O O O Hf Hf O Hf Hf O O O O O O O O O Hf Hf Hf Hf O O O O O Hf O O Hf O O O O Hf O O O Hf Hf O O O Hf O O O O Be O Be Ho O O O O O Ho Ho Ho O O O Be Ho Be O O Be O O O Be Ho", "tags": "100010111010110001101101111100110011101101010001000101011110010100001000112212121111212222222122211212122112112211121222122111111112122211221221111111111111111111111111111", "positions_angstrom": [[8.04, 2.627, 12.648], [0.514, 7.755, 7.952], [7.578, 5.099, 5.991], [5.448, 2.96, 7.345], [9.704, 0.842, 11.533], [6.96, 9.418, 5.774], [1.113, 8.381, 11.059], [8.729, 2.192, 11.282], [2.712, 0.474, 9.49], [1.35, 4.02, 5.407], [0.444, 6.314, 12.337], [0.034, 3.964, 6.391], [1.444, 1.414, 9.955], [5.112, 9.085, 15.073], [3.249, 5.728, 5.637], [6.077, 6.374, 8.245], [7.47, 6.648, 5.417], [10.008, 6.53, 9.882], [0.524, 1.79, 11.214], [3.808, 7.034, 6.401], [4.333, 3.836, 11.36], [5.065, 2.812, 12.295], [5.039, 7.69, 5.572], [6.661, 9.163, 14.55], [4.715, 4.539, 15.847], [7.631, 9.779, 10.309], [10.058, 3.097, 10.867], [6.269, 6.127, 11.374], [6.71, 7.757, 7.678], [0.316, 5.029, 7.582], [7.87, 0.513, 9.238], [2.458, 9.032, 11.852], [4.504, 6.445, 7.775], [2.979, 3.756, 7.478], [1.22, 2.029, 12.688], [3.051, 10.273, 10.94], [7.339, 5.189, 12.069], [4.164, 3.02, 8.302], [10.304, 7.37, 11.258], [8.436, 0.356, 18.25], [4.05, 3.232, 5.154], [1.996, 6.018, 9.257], [5.555, 2.891, 5.739], [1.404, 9.642, 14.875], [9.461, 0.794, 8.585], [3.743, 1.508, 8.71], [9.966, 0.881, 7.055], [7.666, 1.882, 10.104], [0.534, 10.145, 6.743], [2.902, 4.169, 5.887], [2.411, 9.718, 8.482], [6.285, 6.116, 9.774], [6.595, 4.036, 5.227], [4.77, 5.433, 11.685], [0.008, 2.388, 6.779], [7.157, 9.742, 13.05], [6.448, 7.704, 11.712], [7.154, 2.669, 16.525], [6.332, 3.909, 18.556], [0.559, 6.25, 8.593], [9.084, 4.483, 5.825], [7.567, 8.878, 11.682], [1.488, 8.949, 7.397], [4.483, 3.718, 9.745], [8.576, 0.774, 6.245], [6.12, 1.372, 5.564], [6.996, 5.216, 7.526], [7.029, 0.372, 6.5], [3.386, 4.078, 16.603], [2.605, 8.134, 6.511], [6.599, 0.377, 8.124], [6.583, 7.89, 6.053], [1.916, 2.006, 18.496], [3.095, 9.158, 20.084], [6.626, 5.663, 23.838], [1.707, 0.415, 22.032], [4.776, 3.973, 19.848], [2.818, 9.162, 22.314], [3.266, 7.364, 18.154], [9.484, 3.914, 21.833], [1.178, 4.328, 13.948], [1.947, 5.743, 18.518], [8.392, 2.278, 20.047], [9.852, 3.933, 19.69], [4.183, 2.165, 23.802], [1.902, 9.093, 18.284], [0.231, 0.412, 23.419], [4.237, 0.416, 21.838], [9.432, 2.165, 23.793], [2.821, 2.165, 22.323], [8.068, 5.662, 22.31], [9.43, 5.668, 23.789], [6.627, 9.158, 23.838], [3.118, 2.124, 20.11], [1.374, 2.163, 23.846], [5.482, 0.41, 23.423], [4.234, 3.912, 21.839], [0.707, 7.358, 18.032], [1.999, 9.38, 13.366], [6.953, 3.911, 22.031], [4.54, 7.43, 19.719], [5.481, 7.41, 23.416], [8.954, 4.429, 17.966], [5.482, 3.911, 23.424], [8.069, 2.162, 22.316], [8.517, 7.571, 18.024], [3.158, 5.709, 20.207], [1.704, 3.913, 22.032], [5.886, 0.336, 18.044], [5.626, 2.05, 19.942], [9.481, 7.412, 21.827], [6.954, 0.412, 22.028], [8.418, 5.722, 20.155], [6.971, 5.503, 16.379], [7.093, 2.006, 18.414], [0.229, 3.913, 23.421], [7.143, 9.21, 18.494], [2.818, 5.665, 22.316], [1.373, 5.666, 23.84], [9.485, 0.417, 21.831], [5.951, 7.513, 17.922], [4.232, 7.41, 21.832], [6.626, 2.159, 23.842], [4.517, 0.361, 19.713], [0.409, 2.118, 19.939], [3.281, 0.341, 18.091], [9.831, 0.391, 19.702], [5.724, 5.812, 19.907], [0.763, 0.388, 18.126], [8.351, 9.106, 20.153], [2.88, 2.536, 16.531], [0.229, 7.412, 23.413], [5.691, 9.146, 19.942], [1.7, 7.413, 22.021], [4.184, 9.161, 23.788], [8.068, 9.162, 22.308], [7.274, 5.674, 18.379], [9.962, 2.257, 14.976], [6.952, 7.412, 22.021], [1.375, 9.16, 23.838], [9.808, 7.402, 19.682], [9.433, 9.164, 23.784], [4.182, 5.666, 23.794], [2.355, 9.163, 16.144], [0.458, 5.682, 19.942], [0.683, 1.696, 14.225], [2.742, 3.957, 11.739], [7.302, 3.979, 12.954], [2.531, 6.16, 11.242], [0.41, 9.12, 19.837], [7.092, 7.587, 14.703], [3.584, 4.206, 18.251], [9.938, 5.882, 14.943], [10.434, 9.072, 15.035], [5.324, 6.846, 15.86], [9.072, 7.647, 15.749], [0.073, 4.102, 15.998], [6.585, 3.676, 14.275], [2.186, 5.178, 16.44], [5.407, 1.401, 14.611], [0.305, 5.576, 13.691], [7.816, 1.572, 14.787], [5.481, 2.64, 13.75], [3.526, 7.868, 11.941], [1.663, 0.759, 14.965], [1.766, 3.502, 12.847], [9.026, 8.167, 11.831], [7.614, 9.936, 15.626], [0.934, 3.814, 18.194], [6.457, 4.046, 15.824], [3.924, 0.467, 15.829]]}, "structure_after_r2SCAN": {"cell_angstrom": [10.5, 10.5, 29.0], "elements": "O O Si O O O O Si Si O O Si O O O Si O O Si Si Si O O Si O O O Si O O Si Si O O O O O Si Si O O O Si Si O O Si O O Si O O O O O O O O O Si O Si Si O O O O Si Si O O Si Hf O O O Hf Hf O O O Hf O Hf O Hf Hf O O Hf Hf O O O O Hf O O O O Hf Hf O Hf Hf O O O O O O O O O Hf Hf Hf Hf O O O O O Hf O O Hf O O O O Hf O O O Hf Hf O O O Hf O O O O Be O Be Ho O O O O O Ho Ho Ho O O O Be Ho Be O O Be O O O Be Ho", "tags": "100010111010110001101101111100110011101101010001000101011110010100001000112212121111212222222122211212122112112211121222122111111112122211221221111111111111111111111111111", "positions_angstrom": [[8.219, 2.76, 12.534], [0.514, 7.755, 7.952], [7.578, 5.099, 5.991], [5.448, 2.96, 7.345], [9.763, 0.913, 11.463], [6.96, 9.418, 5.774], [1.147, 8.525, 10.929], [8.788, 2.245, 11.148], [2.713, 0.492, 9.437], [1.35, 4.02, 5.407], [0.665, 6.419, 12.208], [0.034, 3.964, 6.391], [1.421, 1.425, 9.78], [5.283, 9.329, 14.957], [3.249, 5.728, 5.637], [6.077, 6.374, 8.245], [7.47, 6.648, 5.417], [10.019, 6.569, 9.868], [0.558, 1.852, 11.047], [3.808, 7.034, 6.401], [4.531, 3.883, 11.285], [5.267, 2.826, 12.172], [5.039, 7.69, 5.572], [6.82, 9.383, 14.44], [5.124, 4.865, 15.612], [7.754, 9.773, 10.247], [10.089, 3.132, 10.643], [6.4, 6.236, 11.353], [6.71, 7.757, 7.678], [0.316, 5.029, 7.582], [7.885, 0.518, 9.202], [2.563, 9.053, 11.663], [4.504, 6.445, 7.775], [2.979, 3.756, 7.478], [1.32, 2.134, 12.466], [3.088, 10.405, 10.907], [7.584, 5.372, 11.946], [4.164, 3.02, 8.302], [10.412, 7.457, 11.183], [9.027, 0.777, 17.835], [4.05, 3.232, 5.154], [2.005, 6.015, 9.224], [5.555, 2.891, 5.739], [1.622, 9.691, 14.671], [9.461, 0.794, 8.585], [3.743, 1.508, 8.71], [9.966, 0.881, 7.055], [7.654, 1.886, 10.066], [0.534, 10.145, 6.743], [2.902, 4.169, 5.887], [2.411, 9.718, 8.482], [6.325, 6.186, 9.767], [6.595, 4.036, 5.227], [4.944, 5.466, 11.701], [0.008, 2.388, 6.779], [7.348, 9.936, 12.953], [6.547, 7.818, 11.69], [7.655, 3.02, 16.211], [6.745, 4.266, 18.145], [0.559, 6.25, 8.593], [9.084, 4.483, 5.825], [7.7, 8.954, 11.652], [1.488, 8.949, 7.397], [4.611, 3.783, 9.669], [8.576, 0.774, 6.245], [6.12, 1.372, 5.564], [6.996, 5.216, 7.526], [7.029, 0.372, 6.5], [3.744, 4.346, 16.207], [2.605, 8.134, 6.511], [6.599, 0.377, 8.124], [6.583, 7.89, 6.053], [2.476, 2.39, 18.17], [3.697, 9.482, 19.687], [7.23, 6.016, 23.454], [2.312, 0.768, 21.648], [5.249, 4.299, 19.449], [3.422, 9.514, 21.93], [3.918, 7.602, 17.697], [10.088, 4.266, 21.449], [1.448, 4.421, 13.754], [2.469, 6.072, 18.147], [8.972, 2.612, 19.734], [10.404, 4.263, 19.347], [4.788, 2.518, 23.418], [2.424, 9.453, 17.988], [0.836, 0.764, 23.035], [4.842, 0.768, 21.454], [10.037, 2.517, 23.409], [3.425, 2.517, 21.938], [8.672, 6.015, 21.926], [10.035, 6.02, 23.405], [7.232, 9.51, 23.454], [3.692, 2.455, 19.767], [1.979, 2.516, 23.462], [6.087, 0.762, 23.039], [4.839, 4.264, 21.454], [1.313, 7.712, 17.782], [2.252, 9.244, 13.237], [7.558, 4.263, 21.647], [5.141, 7.795, 19.322], [6.086, 7.762, 23.032], [9.371, 4.595, 17.658], [6.086, 4.263, 23.04], [8.674, 2.514, 21.932], [9.077, 7.825, 17.628], [3.722, 6.016, 19.794], [2.309, 4.265, 21.648], [6.492, 0.765, 17.748], [6.196, 2.433, 19.633], [10.086, 7.764, 21.443], [7.558, 0.764, 21.644], [8.984, 6.066, 19.785], [7.402, 5.84, 16.083], [7.662, 2.424, 18.115], [0.834, 4.265, 23.037], [7.719, 9.615, 18.008], [3.422, 6.017, 21.932], [1.978, 6.018, 23.456], [10.09, 0.769, 21.447], [6.531, 7.85, 17.621], [4.836, 7.763, 21.448], [7.231, 2.512, 23.458], [5.121, 0.727, 19.323], [0.993, 2.461, 19.598], [3.851, 0.722, 17.686], [10.386, 0.741, 19.316], [6.261, 6.138, 19.56], [1.34, 0.74, 17.788], [8.932, 9.472, 19.711], [3.146, 2.847, 16.004], [0.834, 7.765, 23.029], [6.279, 9.514, 19.519], [2.305, 7.766, 21.637], [4.789, 9.513, 23.404], [8.672, 9.514, 21.924], [7.777, 5.999, 18.07], [10.224, 2.372, 14.783], [7.556, 7.764, 21.637], [1.98, 9.512, 23.454], [10.356, 7.755, 19.302], [10.038, 9.516, 23.4], [4.787, 6.018, 23.41], [2.654, 9.372, 15.913], [1.0, 6.006, 19.577], [0.866, 1.767, 13.989], [2.936, 3.97, 11.601], [7.584, 4.16, 12.807], [2.675, 6.14, 11.139], [0.97, 9.483, 19.511], [7.191, 7.799, 14.46], [3.951, 4.288, 17.874], [10.178, 5.927, 14.738], [10.653, 9.137, 14.88], [5.535, 7.123, 15.791], [9.185, 7.67, 15.365], [0.394, 4.199, 15.77], [6.812, 3.888, 14.068], [2.62, 5.518, 16.094], [5.792, 1.538, 14.463], [0.561, 5.649, 13.524], [8.105, 1.719, 14.631], [5.803, 2.778, 13.589], [3.656, 7.919, 11.531], [1.885, 0.815, 14.612], [1.959, 3.541, 12.67], [9.144, 8.21, 11.854], [7.823, 10.034, 15.576], [1.392, 4.143, 17.836], [6.866, 4.37, 15.566], [4.08, 0.715, 15.424]]}, "notes_on_the_results": {"known_limit": "Where our DFT code holds a lanthanide's 4f shell in the core, it uses pslibrary's PAW files with an added f projector. That projector was set by agreement with VASP, so a repeat in VASP isn't wholly independent. "}, "run_times": ["melt and quench of 2 cells with the learned potential PET-MAD, 64 runs (171 atoms): 2,297 to 5,352 s each on 4 vCPUs (AMD EPYC, Intel Xeon).", "r²SCAN relaxation in our DFT code, 128 runs (171 atoms): 134 to 730 s each on 16 vCPUs (AMD EPYC, Intel Xeon).", "HSE06 single point in our DFT code, 4 runs (171 atoms): 404 to 484 s each on 16 vCPUs (AMD EPYC)."]}